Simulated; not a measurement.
{"material": "amorphous Ge₀.₉Y₀.₁O₁.₉₅ on GaN", "family": "amorphous insulators on GaN and silicon carbide", "design": {"channel": "GaN", "host": "Ge", "guest": "Y", "share": 0.1, "nitrogen": 0}, "what": "one periodic stack of amorphous Ge₀.₉Y₀.₁O₁.₉₅ and GaN(0001), with two interfaces", "formula": "Ga120Y4Ge36H18N120O87", "method": "Quenched from the melt with the learned potential PET-MAD, and partly relaxed in r²SCAN with the channel's inner planes held. The barriers use this stack's line-up, HSE06 edges for the channel, and dielectric-dependent PBE0 edges for the vibrating glass. The channel is two mirrored halves, whose backs are capped with hydrogen and face each other across a gap.", "check_against_measurements": {"summary": "Barriers for holes were compared with 18 photoemission values from three groups, mostly of simple oxides on GaN. A change of insulator within one group's values was 0.63 eV off, against 1.03 eV for predicting no change, but among the metal oxides alone it was hardly better than predicting no change. Barriers for electrons failed the same check (1.6 eV off, no better than no change), and oxynitrides, the interface's own dipole and the other properties are unchecked.", "properties": {"barrier for holes": {"bar": "missed, with an error in a change of 0.63 eV, where 0.5 was allowed and predicting no change gives 1.03", "least_change_taken_as_resolved": "0.65 eV"}}, "failed": {"barrier for electrons": "an error in a change of 1.63 eV, against a bar of 0.50 and 1.60 for predicting no change"}}, "known_limit": "Against 12 measured cases on GaN and SiC, ten of this method's conduction edges were within about 0.8 eV, as often high as low. MgO's was about 3 eV too low, and that of an oxide of Al and Ti 1.5 eV too high. So a change in the barrier for electrons between insulators was no better than predicting none.", "caveats": ["By our own rule, a cell is partly crystallised if its cations' strongest Bragg peak is over half a perfect crystal's. Glassy ones have 0.15 to 0.4 of it, and some lie between.", "The hybrid's gaps of these glasses can miss those of real films by about 2 eV either way. Silica's is 9.9 eV against a measured 8.9 (Afanas'ev and Stesmans, 2000), and MgO's barriers on GaN are 2.3 eV for holes and 0.1 for electrons, against a measured 1.2 and 2.8 (Supardan and colleagues, 2019)."], "quench_ps": 14.1, "partly_crystallised": false, "strongest_bragg_peak_of_the_cations": 0.212, "barriers_ev": {"electrons": 1.52, "holes": 1.578}, "r2scan_gap_at_one_k_point_ev": 2.172, "largest_force_left_ev_angstrom": 0.105, "structure_from_learned_potential": {"lattice_angstrom": [[9.567, 5.524, 0.0], [-9.567, 5.524, 0.0], [0.0, 0.0, 48.288]], "sites_fractional": [["Ga", 0.9994, 0.4965, 0.5823], ["Ga", 0.1691, 0.8358, 0.5827], ["Ga", 0.0083, 0.0037, 0.578], ["Ga", 0.1736, 0.3385, 0.5804], ["Ga", 0.3393, 0.6736, 0.5816], ["Ga", 0.3401, 0.17, 0.5798], ["Ga", 0.5014, 0.5025, 0.5808], ["Ga", 0.6725, 0.8338, 0.5808], ["Ga", 0.5087, 0.0046, 0.5836], ["Ga", 0.6689, 0.3376, 0.5811], ["Ga", 0.8335, 0.664, 0.5796], ["Ga", 0.8394, 0.1709, 0.5786], ["N", 0.167, 0.6674, 0.5695], ["N", 0.3391, 0.9994, 0.5687], ["N", 0.1723, 0.1708, 0.5668], ["N", 0.3371, 0.5073, 0.5673], ["N", 0.5094, 0.8398, 0.5684], ["N", 0.5024, 0.338, 0.567], ["N", 0.6679, 0.6686, 0.5673], ["N", 0.8372, 0.0009, 0.5677], ["N", 0.6721, 0.1706, 0.5677], ["N", 0.8365, 0.4999, 0.5672], ["N", 0.0018, 0.833, 0.5675], ["N", 0.0061, 0.3356, 0.5671], ["Ga", 0.1663, 0.6664, 0.5284], ["Ga", 0.3343, 0.9993, 0.528], ["Ga", 0.1679, 0.1681, 0.5267], ["Ga", 0.334, 0.5014, 0.5273], ["Ga", 0.5013, 0.8346, 0.5278], ["Ga", 0.5005, 0.3343, 0.5271], ["Ga", 0.6663, 0.6667, 0.5271], ["Ga", 0.8331, 0.9997, 0.5269], ["Ga", 0.6664, 0.1669, 0.5275], ["Ga", 0.8337, 0.4992, 0.5273], ["Ga", 0.0005, 0.8326, 0.5271], ["Ga", 0.0013, 0.3344, 0.5271], ["N", 0.0, 0.5, 0.514], ["N", 0.1667, 0.8333, 0.514], ["N", 0.0, 0.0, 0.514], ["N", 0.1667, 0.3333, 0.514], ["N", 0.3333, 0.6667, 0.514], ["N", 0.3333, 0.1667, 0.514], ["N", 0.5, 0.5, 0.514], ["N", 0.6667, 0.8333, 0.514], ["N", 0.5, 0.0, 0.514], ["N", 0.6667, 0.3333, 0.514], ["N", 0.8333, 0.6667, 0.514], ["N", 0.8333, 0.1667, 0.514], ["Ga", 0.0, 0.5, 0.4735], ["Ga", 0.1667, 0.8333, 0.4735], ["Ga", 0.0, 0.0, 0.4735], ["Ga", 0.1667, 0.3333, 0.4735], ["Ga", 0.3333, 0.6667, 0.4735], ["Ga", 0.3333, 0.1667, 0.4735], ["Ga", 0.5, 0.5, 0.4735], ["Ga", 0.6667, 0.8333, 0.4735], ["Ga", 0.5, 0.0, 0.4735], ["Ga", 0.6667, 0.3333, 0.4735], ["Ga", 0.8333, 0.6667, 0.4735], ["Ga", 0.8333, 0.1667, 0.4735], ["N", 0.1667, 0.6667, 0.4602], ["N", 0.3333, 1.0, 0.4602], ["N", 0.1667, 0.1667, 0.4602], ["N", 0.3333, 0.5, 0.4602], ["N", 0.5, 0.8333, 0.4602], ["N", 0.5, 0.3333, 0.4602], ["N", 0.6667, 0.6667, 0.4602], ["N", 0.8333, 1.0, 0.4602], ["N", 0.6667, 0.1667, 0.4602], ["N", 0.8333, 0.5, 0.4602], ["N", 0.0, 0.8333, 0.4602], ["N", 1.0, 0.3333, 0.4602], ["Ga", 0.1667, 0.6667, 0.4197], ["Ga", 0.3333, 1.0, 0.4197], ["Ga", 0.1667, 0.1667, 0.4197], ["Ga", 0.3333, 0.5, 0.4197], ["Ga", 0.5, 0.8333, 0.4197], ["Ga", 0.5, 0.3333, 0.4197], ["Ga", 0.6667, 0.6667, 0.4197], ["Ga", 0.8333, 1.0, 0.4197], ["Ga", 0.6667, 0.1667, 0.4197], ["Ga", 0.8333, 0.5, 0.4197], ["Ga", 0.0, 0.8333, 0.4197], ["Ga", 1.0, 0.3333, 0.4197], ["N", 0.0, 0.5, 0.4064], ["N", 0.1667, 0.8333, 0.4064], ["N", 0.0, 0.0, 0.4064], ["N", 0.1667, 0.3333, 0.4064], ["N", 0.3333, 0.6667, 0.4064], ["N", 0.3333, 0.1667, 0.4064], ["N", 0.5, 0.5, 0.4064], ["N", 0.6667, 0.8333, 0.4064], ["N", 0.5, 0.0, 0.4064], ["N", 0.6667, 0.3333, 0.4064], ["N", 0.8333, 0.6667, 0.4064], ["N", 0.8333, 0.1667, 0.4064], ["Ga", 0.0, 0.5, 0.3659], ["Ga", 0.1667, 0.8333, 0.3659], ["Ga", 0.0, 0.0, 0.3659], ["Ga", 0.1667, 0.3333, 0.3659], ["Ga", 0.3333, 0.6667, 0.3659], ["Ga", 0.3333, 0.1667, 0.3659], ["Ga", 0.5, 0.5, 0.3659], ["Ga", 0.6667, 0.8333, 0.3659], ["Ga", 0.5, 0.0, 0.3659], ["Ga", 0.6667, 0.3333, 0.3659], ["Ga", 0.8333, 0.6667, 0.3659], ["Ga", 0.8333, 0.1667, 0.3659], ["N", 0.1667, 0.6667, 0.3527], ["N", 0.3333, 1.0, 0.3527], ["N", 0.1667, 0.1667, 0.3527], ["N", 0.3333, 0.5, 0.3527], ["N", 0.5, 0.8333, 0.3527], ["N", 0.5, 0.3333, 0.3527], ["N", 0.6667, 0.6667, 0.3527], ["N", 0.8333, 1.0, 0.3527], ["N", 0.6667, 0.1667, 0.3527], ["N", 0.8333, 0.5, 0.3527], ["N", 0.0, 0.8333, 0.3527], ["N", 1.0, 0.3333, 0.3527], ["H", 0.3333, 1.0, 0.3315], ["H", 0.1667, 0.1667, 0.3315], ["H", 0.3333, 0.5, 0.3315], ["H", 0.5, 0.8333, 0.3315], ["H", 0.6667, 0.6667, 0.3315], ["H", 0.6667, 0.1667, 0.3315], ["H", 0.8333, 0.5, 0.3315], ["H", 0.0, 0.8333, 0.3315], ["H", 1.0, 0.3333, 0.3315], ["Ga", 0.0041, 0.5063, 0.9978], ["Ga", 0.1677, 0.8473, 0.0016], ["Ga", 0.0011, 0.0003, 0.9982], ["Ga", 0.1742, 0.339, 0.9987], ["Ga", 0.3256, 0.6547, 0.0007], ["Ga", 0.3178, 0.1512, 1.0], ["Ga", 0.496, 0.4962, 0.0022], ["Ga", 0.6676, 0.8274, 0.0017], ["Ga", 0.5014, 0.9986, 0.0018], ["Ga", 0.668, 0.3299, 0.0011], ["Ga", 0.8283, 0.6611, 0.0004], ["Ga", 0.8348, 0.1646, 0.0006], ["N", 0.1662, 0.6754, 0.0125], ["N", 0.3387, 0.0, 0.0154], ["N", 0.1613, 0.165, 0.0141], ["N", 0.3329, 0.4967, 0.0159], ["N", 0.4967, 0.8255, 0.0118], ["N", 0.4938, 0.3232, 0.0111], ["N", 0.6662, 0.6619, 0.0147], ["N", 0.8326, 0.998, 0.0134], ["N", 0.67, 0.1652, 0.0141], ["N", 0.8351, 0.4994, 0.0132], ["N", 0.992, 0.8291, 0.0127], ["N", 0.002, 0.3361, 0.0108], ["Ga", 0.1664, 0.6679, 0.0534], ["Ga", 0.3341, 0.0004, 0.0549], ["Ga", 0.1658, 0.1666, 0.0537], ["Ga", 0.3327, 0.499, 0.0549], ["Ga", 0.4992, 0.8316, 0.0535], ["Ga", 0.4985, 0.3312, 0.0532], ["Ga", 0.6671, 0.6661, 0.0545], ["Ga", 0.8343, 0.0001, 0.0537], ["Ga", 0.6676, 0.1666, 0.0542], ["Ga", 0.8345, 0.5006, 0.0536], ["Ga", 0.9984, 0.8331, 0.0536], ["Ga", 0.0012, 0.3342, 0.0527], ["N", 0.0, 0.5, 0.067], ["N", 0.1667, 0.8333, 0.067], ["N", 0.0, 0.0, 0.067], ["N", 0.1667, 0.3333, 0.067], ["N", 0.3333, 0.6667, 0.067], ["N", 0.3333, 0.1667, 0.067], ["N", 0.5, 0.5, 0.067], ["N", 0.6667, 0.8333, 0.067], ["N", 0.5, 0.0, 0.067], ["N", 0.6667, 0.3333, 0.067], ["N", 0.8333, 0.6667, 0.067], ["N", 0.8333, 0.1667, 0.067], ["Ga", 0.0, 0.5, 0.1076], ["Ga", 0.1667, 0.8333, 0.1076], ["Ga", 0.0, 0.0, 0.1076], ["Ga", 0.1667, 0.3333, 0.1076], ["Ga", 0.3333, 0.6667, 0.1076], ["Ga", 0.3333, 0.1667, 0.1076], ["Ga", 0.5, 0.5, 0.1076], ["Ga", 0.6667, 0.8333, 0.1076], ["Ga", 0.5, 0.0, 0.1076], ["Ga", 0.6667, 0.3333, 0.1076], ["Ga", 0.8333, 0.6667, 0.1076], ["Ga", 0.8333, 0.1667, 0.1076], ["N", 0.1667, 0.6667, 0.1208], ["N", 0.3333, 1.0, 0.1208], ["N", 0.1667, 0.1667, 0.1208], ["N", 0.3333, 0.5, 0.1208], ["N", 0.5, 0.8333, 0.1208], ["N", 0.5, 0.3333, 0.1208], ["N", 0.6667, 0.6667, 0.1208], ["N", 0.8333, 1.0, 0.1208], ["N", 0.6667, 0.1667, 0.1208], ["N", 0.8333, 0.5, 0.1208], ["N", 0.0, 0.8333, 0.1208], ["N", 1.0, 0.3333, 0.1208], ["Ga", 0.1667, 0.6667, 0.1614], ["Ga", 0.3333, 1.0, 0.1614], ["Ga", 0.1667, 0.1667, 0.1614], ["Ga", 0.3333, 0.5, 0.1614], ["Ga", 0.5, 0.8333, 0.1614], ["Ga", 0.5, 0.3333, 0.1614], ["Ga", 0.6667, 0.6667, 0.1614], ["Ga", 0.8333, 1.0, 0.1614], ["Ga", 0.6667, 0.1667, 0.1614], ["Ga", 0.8333, 0.5, 0.1614], ["Ga", 0.0, 0.8333, 0.1614], ["Ga", 1.0, 0.3333, 0.1614], ["N", 0.0, 0.5, 0.1746], ["N", 0.1667, 0.8333, 0.1746], ["N", 0.0, 0.0, 0.1746], ["N", 0.1667, 0.3333, 0.1746], ["N", 0.3333, 0.6667, 0.1746], ["N", 0.3333, 0.1667, 0.1746], ["N", 0.5, 0.5, 0.1746], ["N", 0.6667, 0.8333, 0.1746], ["N", 0.5, 0.0, 0.1746], ["N", 0.6667, 0.3333, 0.1746], ["N", 0.8333, 0.6667, 0.1746], ["N", 0.8333, 0.1667, 0.1746], ["Ga", 0.0, 0.5, 0.2151], ["Ga", 0.1667, 0.8333, 0.2151], ["Ga", 0.0, 0.0, 0.2151], ["Ga", 0.1667, 0.3333, 0.2151], ["Ga", 0.3333, 0.6667, 0.2151], ["Ga", 0.3333, 0.1667, 0.2151], ["Ga", 0.5, 0.5, 0.2151], ["Ga", 0.6667, 0.8333, 0.2151], ["Ga", 0.5, 0.0, 0.2151], ["Ga", 0.6667, 0.3333, 0.2151], ["Ga", 0.8333, 0.6667, 0.2151], ["Ga", 0.8333, 0.1667, 0.2151], ["N", 0.1667, 0.6667, 0.2284], ["N", 0.3333, 1.0, 0.2284], ["N", 0.1667, 0.1667, 0.2284], ["N", 0.3333, 0.5, 0.2284], ["N", 0.5, 0.8333, 0.2284], ["N", 0.5, 0.3333, 0.2284], ["N", 0.6667, 0.6667, 0.2284], ["N", 0.8333, 1.0, 0.2284], ["N", 0.6667, 0.1667, 0.2284], ["N", 0.8333, 0.5, 0.2284], ["N", 0.0, 0.8333, 0.2284], ["N", 1.0, 0.3333, 0.2284], ["H", 0.3333, 1.0, 0.2495], ["H", 0.1667, 0.1667, 0.2495], ["H", 0.3333, 0.5, 0.2495], ["H", 0.5, 0.8333, 0.2495], ["H", 0.6667, 0.6667, 0.2495], ["H", 0.6667, 0.1667, 0.2495], ["H", 0.8333, 0.5, 0.2495], ["H", 0.0, 0.8333, 0.2495], ["H", 1.0, 0.3333, 0.2495], ["Ge", 0.8657, 0.0177, 0.6344], ["O", 0.6558, 0.7632, 0.7669], ["Y", 0.5205, 0.5671, 0.7877], ["O", 0.0014, 0.0927, 0.7218], ["O", 0.0465, 0.3522, 0.6669], ["O", 0.0498, 0.184, 0.8082], ["O", 0.3033, 0.4874, 0.8126], ["O", 0.255, 0.1984, 0.8464], ["O", 0.8942, 0.7535, 0.8787], ["O", 0.4901, 0.534, 0.9662], ["O", 0.957, 0.393, 0.8675], ["O", 0.0594, 0.3916, 0.7711], ["Ge", 0.1113, 0.4067, 0.8788], ["O", 0.9978, 0.5431, 0.9589], ["O", 0.9594, 0.4542, 0.6189], ["Ge", 0.155, 0.0268, 0.9386], ["Ge", 0.277, 0.798, 0.7047], ["Ge", 0.6528, 0.1078, 0.9443], ["O", 0.3361, 0.5645, 0.662], ["Ge", 0.8996, 0.5073, 0.8773], ["O", 0.7561, 0.8255, 0.7093], ["O", 0.3589, 0.4233, 0.9107], ["O", 0.6994, 0.6347, 0.8163], ["O", 0.5796, 0.6917, 0.9158], ["O", 0.8303, 0.0312, 0.7589], ["Ge", 0.8103, 0.9679, 0.942], ["O", 0.7616, 0.2456, 0.6584], ["Ge", 0.6822, 0.9191, 0.7792], ["O", 0.435, 0.9105, 0.7221], ["O", 0.1282, 0.1441, 0.9176], ["O", 0.535, 0.9411, 0.7781], ["O", 0.1904, 0.637, 0.8112], ["Ge", 0.3131, 0.6357, 0.8355], ["Ge", 0.1547, 0.9376, 0.7409], ["O", 0.1039, 0.8724, 0.92], ["O", 0.2565, 0.9022, 0.7645], ["Ge", 0.8703, 0.9328, 0.7339], ["O", 0.311, 0.1506, 0.6166], ["O", 0.7159, 0.333, 0.9641], ["O", 0.4746, 0.4046, 0.7569], ["Ge", 0.7589, 0.7081, 0.641], ["O", 0.3401, 0.5946, 0.7626], ["O", 0.8729, 0.1648, 0.6175], ["O", 0.4816, 0.1638, 0.6644], ["Ge", 0.0772, 0.8198, 0.8847], ["O", 0.1891, 0.9945, 0.9741], ["O", 0.5605, 0.5355, 0.8676], ["Ge", 0.2001, 0.5196, 0.7876], ["O", 0.332, 0.775, 0.8586], ["O", 0.8642, 0.4698, 0.9128], ["O", 0.5541, 0.8265, 0.6706], ["Ge", 0.2134, 0.3139, 0.93], ["O", 0.6597, 0.9725, 0.9249], ["Ge", 0.619, 0.8933, 0.8383], ["O", 0.5182, 0.3657, 0.8192], ["O", 0.8726, 0.937, 0.9114], ["Ge", 0.3434, 0.1762, 0.6512], ["O", 0.0084, 0.0058, 0.6176], ["Ge", 0.3745, 0.9536, 0.8563], ["Y", 0.0733, 0.2088, 0.764], ["Ge", 0.0754, 0.9162, 0.6403], ["O", 0.8122, 0.1294, 0.9609], ["O", 0.9818, 0.8809, 0.7513], ["O", 0.2936, 0.175, 0.7889], ["O", 0.3299, 0.3214, 0.6629], ["Ge", 0.3686, 0.1978, 0.8222], ["O", 0.6735, 0.8359, 0.8679], ["Ge", 0.1535, 0.5679, 0.9411], ["O", 0.2169, 0.2892, 0.9651], ["O", 0.4183, 0.0732, 0.8286], ["O", 0.4911, 0.5214, 0.6184], ["O", 0.7882, 0.6274, 0.9604], ["Ge", 0.305, 0.5413, 0.7271], ["O", 0.1988, 0.9314, 0.8611], ["Ge", 0.5053, 0.4293, 0.8962], ["O", 0.2281, 0.5396, 0.9705], ["Y", 0.1064, 0.2193, 0.6869], ["O", 0.2742, 0.5358, 0.8675], ["O", 0.7, 0.815, 0.9634], ["O", 0.3695, 0.7332, 0.6175], ["O", 0.2048, 0.3619, 0.7245], ["O", 0.9584, 0.9854, 0.8516], ["O", 0.4036, 0.9788, 0.8944], ["Ge", 0.6083, 0.185, 0.6391], ["O", 0.348, 0.1387, 0.9355], ["Ge", 0.3986, 0.2286, 0.7581], ["O", 0.9209, 0.8087, 0.6582], ["O", 0.1514, 0.848, 0.7107], ["Ge", 0.4361, 0.9762, 0.7554], ["O", 0.6249, 0.3167, 0.6174], ["O", 0.9049, 0.0551, 0.6677], ["O", 0.2767, 0.7066, 0.9233], ["Ge", 0.4541, 0.1409, 0.909], ["O", 0.188, 0.3567, 0.6181], ["O", 0.744, 0.9748, 0.813], ["Ge", 0.6, 0.725, 0.6916], ["O", 0.6407, 0.6289, 0.6676], ["O", 0.6297, 0.4836, 0.9246], ["Ge", 0.3385, 0.4479, 0.638], ["Ge", 0.7806, 0.4776, 0.9419], ["O", 0.1464, 0.8404, 0.6204], ["O", 0.5524, 0.0283, 0.6209], ["Ge", 0.8445, 0.882, 0.877], ["Ge", 0.6475, 0.5055, 0.8399], ["O", 0.6296, 0.2038, 0.9185], ["O", 0.5052, 0.0232, 0.9645], ["O", 0.791, 0.6204, 0.616], ["O", 0.4757, 0.2667, 0.8846], ["O", 0.1173, 0.4076, 0.9188], ["Y", 0.4726, 0.7986, 0.8993], ["O", 0.5638, 0.9903, 0.857], ["O", 0.4764, 0.612, 0.7147], ["O", 0.1788, 0.0457, 0.6651], ["O", 0.2955, 0.8067, 0.6688], ["O", 0.0637, 0.6565, 0.8801], ["Ge", 0.0805, 0.1558, 0.8412], ["Ge", 0.6268, 0.6369, 0.9448], ["O", 0.9715, 0.9996, 0.9599], ["O", 0.73, 0.8471, 0.6221], ["O", 0.4922, 0.7327, 0.8234], ["O", 0.51, 0.1589, 0.7555], ["O", 0.2494, 0.124, 0.7362], ["Ge", 0.3911, 0.7395, 0.6526], ["Ge", 0.9268, 0.3246, 0.6424], ["O", 0.2167, 0.6257, 0.7147], ["O", 0.7598, 0.4573, 0.8555], ["O", 0.0717, 0.2397, 0.8718]]}, "structure_after_r2scan": {"lattice_angstrom": [[9.567, 5.524, 0.0], [-9.567, 5.524, 0.0], [0.0, 0.0, 48.288]], "sites_fractional": [["Ga", 0.9953, 0.495, 0.582], ["Ga", 0.1645, 0.8342, 0.5828], ["Ga", 0.0044, 0.0025, 0.5781], ["Ga", 0.1697, 0.337, 0.58], ["Ga", 0.3343, 0.6723, 0.5814], ["Ga", 0.3364, 0.1689, 0.5798], ["Ga", 0.4971, 0.5012, 0.5811], ["Ga", 0.6682, 0.8322, 0.5806], ["Ga", 0.5041, 0.0029, 0.5836], ["Ga", 0.6647, 0.3359, 0.5812], ["Ga", 0.8287, 0.6626, 0.5801], ["Ga", 0.8357, 0.17, 0.5783], ["N", 0.1624, 0.6661, 0.5693], ["N", 0.3349, 0.9981, 0.5688], ["N", 0.1685, 0.1693, 0.5667], ["N", 0.3336, 0.5065, 0.5672], ["N", 0.5053, 0.8383, 0.5684], ["N", 0.4987, 0.3372, 0.567], ["N", 0.6637, 0.6671, 0.5673], ["N", 0.8337, 0.9998, 0.5676], ["N", 0.6682, 0.1692, 0.5677], ["N", 0.8323, 0.4991, 0.5674], ["N", 0.9973, 0.8316, 0.5676], ["N", 0.0024, 0.3345, 0.5668], ["Ga", 0.1656, 0.6664, 0.5283], ["Ga", 0.3338, 0.9991, 0.5281], ["Ga", 0.1675, 0.1678, 0.5268], ["Ga", 0.3338, 0.5014, 0.5273], ["Ga", 0.5008, 0.8345, 0.5278], ["Ga", 0.5, 0.3343, 0.5272], ["Ga", 0.6658, 0.6664, 0.5271], ["Ga", 0.8328, 0.9996, 0.5269], ["Ga", 0.6659, 0.1669, 0.5275], ["Ga", 0.8332, 0.4993, 0.5274], ["Ga", 0.9999, 0.8323, 0.5273], ["Ga", 0.001, 0.3344, 0.5269], ["N", 0.0, 0.5, 0.514], ["N", 0.1667, 0.8333, 0.514], ["N", 0.0, 0.0, 0.514], ["N", 0.1667, 0.3333, 0.514], ["N", 0.3333, 0.6667, 0.514], ["N", 0.3333, 0.1667, 0.514], ["N", 0.5, 0.5, 0.514], ["N", 0.6667, 0.8333, 0.514], ["N", 0.5, 0.0, 0.514], ["N", 0.6667, 0.3333, 0.514], ["N", 0.8333, 0.6667, 0.514], ["N", 0.8333, 0.1667, 0.514], ["Ga", 0.0, 0.5, 0.4735], ["Ga", 0.1667, 0.8333, 0.4735], ["Ga", 0.0, 0.0, 0.4735], ["Ga", 0.1667, 0.3333, 0.4735], ["Ga", 0.3333, 0.6667, 0.4735], ["Ga", 0.3333, 0.1667, 0.4735], ["Ga", 0.5, 0.5, 0.4735], ["Ga", 0.6667, 0.8333, 0.4735], ["Ga", 0.5, 0.0, 0.4735], ["Ga", 0.6667, 0.3333, 0.4735], ["Ga", 0.8333, 0.6667, 0.4735], ["Ga", 0.8333, 0.1667, 0.4735], ["N", 0.1667, 0.6667, 0.4602], ["N", 0.3333, 1.0, 0.4602], ["N", 0.1667, 0.1667, 0.4602], ["N", 0.3333, 0.5, 0.4602], ["N", 0.5, 0.8333, 0.4602], ["N", 0.5, 0.3333, 0.4602], ["N", 0.6667, 0.6667, 0.4602], ["N", 0.8333, 1.0, 0.4602], ["N", 0.6667, 0.1667, 0.4602], ["N", 0.8333, 0.5, 0.4602], ["N", 0.0, 0.8333, 0.4602], ["N", 1.0, 0.3333, 0.4602], ["Ga", 0.1667, 0.6667, 0.4197], ["Ga", 0.3333, 1.0, 0.4197], ["Ga", 0.1667, 0.1667, 0.4197], ["Ga", 0.3333, 0.5, 0.4197], ["Ga", 0.5, 0.8333, 0.4197], ["Ga", 0.5, 0.3333, 0.4197], ["Ga", 0.6667, 0.6667, 0.4197], ["Ga", 0.8333, 1.0, 0.4197], ["Ga", 0.6667, 0.1667, 0.4197], ["Ga", 0.8333, 0.5, 0.4197], ["Ga", 0.0, 0.8333, 0.4197], ["Ga", 1.0, 0.3333, 0.4197], ["N", 0.0, 0.5, 0.4064], ["N", 0.1667, 0.8333, 0.4064], ["N", 0.0, 0.0, 0.4064], ["N", 0.1667, 0.3333, 0.4064], ["N", 0.3333, 0.6667, 0.4064], ["N", 0.3333, 0.1667, 0.4064], ["N", 0.5, 0.5, 0.4064], ["N", 0.6667, 0.8333, 0.4064], ["N", 0.5, 0.0, 0.4064], ["N", 0.6667, 0.3333, 0.4064], ["N", 0.8333, 0.6667, 0.4064], ["N", 0.8333, 0.1667, 0.4064], ["Ga", 0.0, 0.5, 0.3659], ["Ga", 0.1667, 0.8333, 0.3659], ["Ga", 0.0, 0.0, 0.3659], ["Ga", 0.1667, 0.3333, 0.3659], ["Ga", 0.3333, 0.6667, 0.3659], ["Ga", 0.3333, 0.1667, 0.3659], ["Ga", 0.5, 0.5, 0.3659], ["Ga", 0.6667, 0.8333, 0.3659], ["Ga", 0.5, 0.0, 0.3659], ["Ga", 0.6667, 0.3333, 0.3659], ["Ga", 0.8333, 0.6667, 0.3659], ["Ga", 0.8333, 0.1667, 0.3659], ["N", 0.1667, 0.6667, 0.3527], ["N", 0.3333, 1.0, 0.3527], ["N", 0.1667, 0.1667, 0.3527], ["N", 0.3333, 0.5, 0.3527], ["N", 0.5, 0.8333, 0.3527], ["N", 0.5, 0.3333, 0.3527], ["N", 0.6667, 0.6667, 0.3527], ["N", 0.8333, 1.0, 0.3527], ["N", 0.6667, 0.1667, 0.3527], ["N", 0.8333, 0.5, 0.3527], ["N", 0.0, 0.8333, 0.3527], ["N", 1.0, 0.3333, 0.3527], ["H", 0.3333, 1.0, 0.3315], ["H", 0.1667, 0.1667, 0.3315], ["H", 0.3333, 0.5, 0.3315], ["H", 0.5, 0.8333, 0.3315], ["H", 0.6667, 0.6667, 0.3315], ["H", 0.6667, 0.1667, 0.3315], ["H", 0.8333, 0.5, 0.3315], ["H", 0.0, 0.8333, 0.3315], ["H", 1.0, 0.3333, 0.3315], ["Ga", 0.0082, 0.5062, 0.9964], ["Ga", 0.1699, 0.8502, 0.0018], ["Ga", 0.0038, 0.0016, 0.9981], ["Ga", 0.1733, 0.3378, 0.9987], ["Ga", 0.3252, 0.6539, 0.9999], ["Ga", 0.3212, 0.1533, 0.0001], ["Ga", 0.4961, 0.4985, 0.0019], ["Ga", 0.6698, 0.8272, 0.0013], ["Ga", 0.5014, 0.9979, 0.0023], ["Ga", 0.6702, 0.3304, 0.0009], ["Ga", 0.8308, 0.6615, 0.0008], ["Ga", 0.8346, 0.1639, 0.0005], ["N", 0.1669, 0.6772, 0.012], ["N", 0.3408, 0.0016, 0.016], ["N", 0.1634, 0.1668, 0.0142], ["N", 0.3318, 0.4968, 0.0156], ["N", 0.4979, 0.8243, 0.0116], ["N", 0.4965, 0.3265, 0.0109], ["N", 0.6683, 0.6621, 0.0149], ["N", 0.8344, 0.9985, 0.0133], ["N", 0.6705, 0.165, 0.0142], ["N", 0.8387, 0.4998, 0.013], ["N", 0.9934, 0.8305, 0.0129], ["N", 0.0014, 0.3351, 0.0107], ["Ga", 0.1661, 0.668, 0.0531], ["Ga", 0.3342, 0.0006, 0.0552], ["Ga", 0.1658, 0.1668, 0.0537], ["Ga", 0.3325, 0.499, 0.0547], ["Ga", 0.4992, 0.8312, 0.0533], ["Ga", 0.4988, 0.3317, 0.053], ["Ga", 0.6673, 0.6662, 0.0545], ["Ga", 0.8345, 0.0003, 0.0536], ["Ga", 0.6677, 0.1667, 0.0542], ["Ga", 0.8352, 0.5006, 0.0534], ["Ga", 0.9984, 0.8333, 0.0536], ["Ga", 0.0008, 0.3341, 0.0526], ["N", 0.0, 0.5, 0.067], ["N", 0.1667, 0.8333, 0.067], ["N", 0.0, 0.0, 0.067], ["N", 0.1667, 0.3333, 0.067], ["N", 0.3333, 0.6667, 0.067], ["N", 0.3333, 0.1667, 0.067], ["N", 0.5, 0.5, 0.067], ["N", 0.6667, 0.8333, 0.067], ["N", 0.5, 0.0, 0.067], ["N", 0.6667, 0.3333, 0.067], ["N", 0.8333, 0.6667, 0.067], ["N", 0.8333, 0.1667, 0.067], ["Ga", 0.0, 0.5, 0.1076], ["Ga", 0.1667, 0.8333, 0.1076], ["Ga", 0.0, 0.0, 0.1076], ["Ga", 0.1667, 0.3333, 0.1076], ["Ga", 0.3333, 0.6667, 0.1076], ["Ga", 0.3333, 0.1667, 0.1076], ["Ga", 0.5, 0.5, 0.1076], ["Ga", 0.6667, 0.8333, 0.1076], ["Ga", 0.5, 0.0, 0.1076], ["Ga", 0.6667, 0.3333, 0.1076], ["Ga", 0.8333, 0.6667, 0.1076], ["Ga", 0.8333, 0.1667, 0.1076], ["N", 0.1667, 0.6667, 0.1208], ["N", 0.3333, 1.0, 0.1208], ["N", 0.1667, 0.1667, 0.1208], ["N", 0.3333, 0.5, 0.1208], ["N", 0.5, 0.8333, 0.1208], ["N", 0.5, 0.3333, 0.1208], ["N", 0.6667, 0.6667, 0.1208], ["N", 0.8333, 1.0, 0.1208], ["N", 0.6667, 0.1667, 0.1208], ["N", 0.8333, 0.5, 0.1208], ["N", 0.0, 0.8333, 0.1208], ["N", 1.0, 0.3333, 0.1208], ["Ga", 0.1667, 0.6667, 0.1614], ["Ga", 0.3333, 1.0, 0.1614], ["Ga", 0.1667, 0.1667, 0.1614], ["Ga", 0.3333, 0.5, 0.1614], ["Ga", 0.5, 0.8333, 0.1614], ["Ga", 0.5, 0.3333, 0.1614], ["Ga", 0.6667, 0.6667, 0.1614], ["Ga", 0.8333, 1.0, 0.1614], ["Ga", 0.6667, 0.1667, 0.1614], ["Ga", 0.8333, 0.5, 0.1614], ["Ga", 0.0, 0.8333, 0.1614], ["Ga", 1.0, 0.3333, 0.1614], ["N", 0.0, 0.5, 0.1746], ["N", 0.1667, 0.8333, 0.1746], ["N", 0.0, 0.0, 0.1746], ["N", 0.1667, 0.3333, 0.1746], ["N", 0.3333, 0.6667, 0.1746], ["N", 0.3333, 0.1667, 0.1746], ["N", 0.5, 0.5, 0.1746], ["N", 0.6667, 0.8333, 0.1746], ["N", 0.5, 0.0, 0.1746], ["N", 0.6667, 0.3333, 0.1746], ["N", 0.8333, 0.6667, 0.1746], ["N", 0.8333, 0.1667, 0.1746], ["Ga", 0.0, 0.5, 0.2151], ["Ga", 0.1667, 0.8333, 0.2151], ["Ga", 0.0, 0.0, 0.2151], ["Ga", 0.1667, 0.3333, 0.2151], ["Ga", 0.3333, 0.6667, 0.2151], ["Ga", 0.3333, 0.1667, 0.2151], ["Ga", 0.5, 0.5, 0.2151], ["Ga", 0.6667, 0.8333, 0.2151], ["Ga", 0.5, 0.0, 0.2151], ["Ga", 0.6667, 0.3333, 0.2151], ["Ga", 0.8333, 0.6667, 0.2151], ["Ga", 0.8333, 0.1667, 0.2151], ["N", 0.1667, 0.6667, 0.2284], ["N", 0.3333, 1.0, 0.2284], ["N", 0.1667, 0.1667, 0.2284], ["N", 0.3333, 0.5, 0.2284], ["N", 0.5, 0.8333, 0.2284], ["N", 0.5, 0.3333, 0.2284], ["N", 0.6667, 0.6667, 0.2284], ["N", 0.8333, 1.0, 0.2284], ["N", 0.6667, 0.1667, 0.2284], ["N", 0.8333, 0.5, 0.2284], ["N", 0.0, 0.8333, 0.2284], ["N", 1.0, 0.3333, 0.2284], ["H", 0.3333, 1.0, 0.2495], ["H", 0.1667, 0.1667, 0.2495], ["H", 0.3333, 0.5, 0.2495], ["H", 0.5, 0.8333, 0.2495], ["H", 0.6667, 0.6667, 0.2495], ["H", 0.6667, 0.1667, 0.2495], ["H", 0.8333, 0.5, 0.2495], ["H", 0.0, 0.8333, 0.2495], ["H", 1.0, 0.3333, 0.2495], ["Ge", 0.8522, 0.0133, 0.634], ["O", 0.623, 0.7623, 0.7678], ["Y", 0.4979, 0.5678, 0.7897], ["O", 0.9774, 0.0809, 0.721], ["O", 0.0339, 0.348, 0.6663], ["O", 0.0699, 0.1768, 0.8047], ["O", 0.2849, 0.4895, 0.8128], ["O", 0.2609, 0.2026, 0.8482], ["O", 0.902, 0.7641, 0.883], ["O", 0.4929, 0.561, 0.9674], ["O", 0.9648, 0.4067, 0.8665], ["O", 0.0331, 0.3901, 0.7738], ["Ge", 0.1079, 0.3979, 0.8775], ["O", 0.9876, 0.5373, 0.9555], ["O", 0.9468, 0.4492, 0.6183], ["Ge", 0.1602, 0.0401, 0.9406], ["Ge", 0.25, 0.7936, 0.7043], ["Ge", 0.65, 0.0972, 0.9447], ["O", 0.3186, 0.5613, 0.6613], ["Ge", 0.9049, 0.5164, 0.8778], ["O", 0.7236, 0.8209, 0.7099], ["O", 0.3704, 0.4409, 0.9116], ["O", 0.6806, 0.6389, 0.8165], ["O", 0.6102, 0.7012, 0.9157], ["O", 0.8069, 0.0264, 0.7586], ["Ge", 0.8176, 0.9713, 0.9412], ["O", 0.7488, 0.2424, 0.6584], ["Ge", 0.6567, 0.9219, 0.7792], ["O", 0.4119, 0.8943, 0.7213], ["O", 0.1479, 0.1561, 0.9162], ["O", 0.5185, 0.9569, 0.7772], ["O", 0.1767, 0.6412, 0.8129], ["Ge", 0.2994, 0.6351, 0.8365], ["Ge", 0.121, 0.9241, 0.7431], ["O", 0.1078, 0.8809, 0.9241], ["O", 0.2298, 0.8833, 0.7633], ["Ge", 0.844, 0.9241, 0.7339], ["O", 0.2988, 0.1491, 0.6164], ["O", 0.7193, 0.3315, 0.9644], ["O", 0.4129, 0.3802, 0.764], ["Ge", 0.7408, 0.7022, 0.6413], ["O", 0.3118, 0.5941, 0.7624], ["O", 0.8613, 0.1615, 0.6173], ["O", 0.467, 0.1594, 0.6641], ["Ge", 0.0812, 0.8232, 0.8896], ["O", 0.1909, 0.9987, 0.9755], ["O", 0.5822, 0.5381, 0.8706], ["Ge", 0.1777, 0.5212, 0.7886], ["O", 0.3144, 0.7643, 0.8616], ["O", 0.8225, 0.445, 0.9092], ["O", 0.5298, 0.8223, 0.6703], ["Ge", 0.2232, 0.3227, 0.9297], ["O", 0.6546, 0.9596, 0.9266], ["Ge", 0.6157, 0.886, 0.8401], ["O", 0.5287, 0.3654, 0.8225], ["O", 0.8873, 0.9786, 0.9085], ["Ge", 0.329, 0.1726, 0.651], ["O", 0.9953, 0.0005, 0.6176], ["Ge", 0.3709, 0.9453, 0.8624], ["Y", 0.0463, 0.2104, 0.7616], ["Ge", 0.0596, 0.9091, 0.6405], ["O", 0.8131, 0.1274, 0.9608], ["O", 0.9419, 0.8534, 0.7498], ["O", 0.3225, 0.1268, 0.7962], ["O", 0.3147, 0.3173, 0.6629], ["Ge", 0.3885, 0.1966, 0.8284], ["O", 0.683, 0.8244, 0.8663], ["Ge", 0.1503, 0.5641, 0.9394], ["O", 0.2222, 0.295, 0.9648], ["O", 0.4495, 0.0891, 0.8405], ["O", 0.4801, 0.52, 0.6186], ["O", 0.7953, 0.628, 0.961], ["Ge", 0.2759, 0.5389, 0.727], ["O", 0.1959, 0.9267, 0.8642], ["Ge", 0.5138, 0.4312, 0.8988], ["O", 0.2037, 0.5315, 0.9716], ["Y", 0.0871, 0.2121, 0.6865], ["O", 0.2719, 0.5277, 0.8672], ["O", 0.7199, 0.8208, 0.9639], ["O", 0.3499, 0.7329, 0.617], ["O", 0.1744, 0.3587, 0.7241], ["O", 0.96, 0.9801, 0.8484], ["O", 0.3941, 0.9711, 0.8997], ["Ge", 0.5949, 0.1801, 0.6392], ["O", 0.3556, 0.1495, 0.9392], ["Ge", 0.3658, 0.209, 0.7639], ["O", 0.9042, 0.8025, 0.6582], ["O", 0.1374, 0.8606, 0.7105], ["Ge", 0.4096, 0.9701, 0.7531], ["O", 0.6131, 0.311, 0.6171], ["O", 0.8881, 0.049, 0.6674], ["O", 0.2919, 0.7024, 0.9257], ["Ge", 0.454, 0.1401, 0.9122], ["O", 0.1774, 0.3544, 0.6176], ["O", 0.7216, 0.9816, 0.8129], ["Ge", 0.5713, 0.7181, 0.6914], ["O", 0.6212, 0.6266, 0.6679], ["O", 0.6201, 0.473, 0.9295], ["Ge", 0.3261, 0.445, 0.6379], ["Ge", 0.7902, 0.4773, 0.9424], ["O", 0.1307, 0.8347, 0.6202], ["O", 0.5407, 0.024, 0.6211], ["Ge", 0.8567, 0.8927, 0.8766], ["Ge", 0.6575, 0.5165, 0.8401], ["O", 0.6294, 0.1937, 0.9192], ["O", 0.5029, 0.0169, 0.9651], ["O", 0.7755, 0.6162, 0.6162], ["O", 0.4744, 0.2652, 0.8875], ["O", 0.1153, 0.4034, 0.9178], ["Y", 0.4821, 0.7889, 0.9003], ["O", 0.5562, 0.9606, 0.8643], ["O", 0.4464, 0.6022, 0.7143], ["O", 0.1637, 0.0421, 0.6647], ["O", 0.2682, 0.7987, 0.6682], ["O", 0.0615, 0.6553, 0.8909], ["Ge", 0.0881, 0.1508, 0.8388], ["Ge", 0.6371, 0.6393, 0.946], ["O", 0.9831, 0.012, 0.9591], ["O", 0.7163, 0.8429, 0.6219], ["O", 0.4791, 0.7329, 0.8246], ["O", 0.4679, 0.1484, 0.7476], ["O", 0.197, 0.11, 0.7472], ["Ge", 0.3678, 0.7353, 0.6521], ["Ge", 0.913, 0.3209, 0.6421], ["O", 0.1848, 0.6195, 0.7141], ["O", 0.8033, 0.5035, 0.8498], ["O", 0.0559, 0.2307, 0.8679]]}, "definitions": "The barrier for holes is the channel's valence edge less the insulator's, and that for electrons is the insulator's conduction edge less the channel's. By our own rule, the glass's valence edge passes over one filled level for every 20 anions, which in oxides usually puts it 0.2 to 0.7 eV under the highest, and with nitrogen can put it further. Its conduction edge passes over up to as many empty levels that are spread over fewer than ten atoms.", "run_times": ["r²SCAN and HSE06 on the channel's crystal (4 atoms): 11 s on 16 vCPUs (Intel Xeon).", "melt, quench and vibrations of the glass with PET-MAD, 6 runs (112 atoms): 849 to 1,936 s each on 4 vCPUs (AMD EPYC, Intel Xeon).", "r²SCAN relaxation of the glass in the DFT code, 6 runs (112 atoms): 132 to 622 s each on 16 vCPUs (AMD EPYC, Intel Xeon).", "levels of the glass in the DFT code, once with HSE06 and twice with dielectric-dependent PBE0, 6 runs (112 atoms): 370 to 989 s each on 16 vCPUs (AMD EPYC, Intel Xeon).", "melt and quench of the insulator on the channel with PET-MAD, 10 runs (295 atoms): 772 to 1,711 s each on 16 vCPUs (AMD EPYC, Intel Xeon).", "r²SCAN relaxation of the stack in the DFT code, 10 runs (385 atoms): 399 to 1,379 s each on 16 vCPUs (AMD EPYC, Intel Xeon)."]}